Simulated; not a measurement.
{"formula": "SiP", "space_group": "P-3m1", "property": "spin–orbit splittings at the band edges", "method": {"name": "r²SCAN with spin–orbit coupling", "program": "dft", "known_error": "In our tests on 11 semiconductors with no atom heavier than tellurium, r²SCAN's split-off energies were typically 5% under the measured ones (in Carrier and Wei, arXiv:cond-mat/0403409), while its gaps are usually too narrow, and its spin splittings have had only one test against measurement (Sakano et al., arXiv:1205.3005)."}, "notes": ["The bands, and so the gap, were made self-consistent with spin–orbit coupling, with no atom moved.", "The crystal has an inversion, which with time reversal keeps every level twofold, so no band's spins are split."], "caution": "The crystal's structure or ground state is in some doubt; see the notes after the results.", "structure": {"cell": {"a": 3.53, "c": 7.687}, "sites": [["Si", "2c", 0, 0, 0.1518], ["P", "2d", "1/3", "2/3", 0.2801]], "relaxed_in": "r²SCAN+rVV10", "starting_structure": "a calculated one from the Alexandria database"}, "values": {"r²SCAN_gap_without_the_coupling_eV": 0.71, "r²SCAN_gap_with_the_coupling_eV": 0.71, "valence_top_at": "A", "conduction_bottom_at": "L", "valence_spin_splitting_meV": 0, "valence_spin_splitting_coefficient_α_eV_Å": 0, "conduction_spin_splitting_meV": 0, "conduction_spin_splitting_coefficient_α_eV_Å": 0}, "measured": ["Measured on SiP (Cmc21): band gap 1.71 eV."], "ground_state": {"method": "r²SCAN+rVV10", "program": "dft", "energy_above_hull_meV_per_atom": 8, "magnetic_order": "none"}, "notes_on_the_results": {"notes": ["Without the coupling, neither edge is a threefold level that lies clear of the other bands, so no split-off energy is given.", "The remaining notes are on the crystal's structure and ground state.", "The crystal lies 8 meV per atom above another structure of this formula, a measured one (COD 7229436) in space group Cmc2_1.", "At its size, the gap in r²SCAN+rVV10 is typically 20 to 40% too narrow, by our tests, and can be under half the real one."]}, "run_times": {"this_property": ["r²SCAN single point, 2 runs (4 atoms): 5 s (144 k-points) and 6 s (540 k-points) on 4 vCPUs (Intel Xeon).", "r²SCAN single point with band energies, 3 runs (4 atoms, 300 k-points): from 5 s (bands at 9 k-points) to 8 s (bands at 73 k-points) on 4 vCPUs (Intel Xeon), summing to 21 s.", "r²SCAN+SOC single point with band energies (4 atoms, 243 k-points, with a search for the band edges over many further k-points): 6 s on 16 vCPUs (Intel Xeon).", "Together these used 3.7 vCPU-minutes."]}}